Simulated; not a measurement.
{"formula": "FrRbSb3", "space_group": "Fmmm", "property": "spin–orbit splittings at the band edges", "method": {"name": "r²SCAN with spin–orbit coupling", "program": "dft", "known_error": "In our tests on 11 semiconductors with no atom heavier than tellurium, r²SCAN's split-off energies were typically 5% under the measured ones (in Carrier and Wei, arXiv:cond-mat/0403409), while its gaps are usually too narrow, and its spin splittings have had only one test against measurement (Sakano et al., arXiv:1205.3005)."}, "notes": ["The bands, and so the gap, were made self-consistent with spin–orbit coupling, with no atom moved.", "The crystal has an inversion, which with time reversal keeps every level twofold, so no band's spins are split.", "Coordinates of k are in the reciprocal axes of the conventional cell.", "The remaining notes are on the crystal's structure and ground state.", "Nearly all the compounds of Fr from which the hull is built are copies of like elements' compounds, so a missing competing phase is likelier than usual."], "caution": "The crystal's structure or ground state is in some doubt; see the notes after the results.", "values": {"r²SCAN_gap_without_the_coupling_eV": 0.26, "r²SCAN_gap_with_the_coupling_eV": 0.23, "valence_top_at": "zone-boundary point k = (0, 1, 0)", "conduction_bottom_at": "zone-boundary point k = (0, 1, 0)", "valence_spin_splitting_meV": 0, "valence_spin_splitting_coefficient_α_eV_Å": 0, "conduction_spin_splitting_meV": 0, "conduction_spin_splitting_coefficient_α_eV_Å": 0}, "structure": {"cell": {"a": 9.247, "b": 11.248, "c": 17.504}, "sites": [["Fr", "8f", 0.25, 0.25, 0.25], ["Rb", "8h", 0, 0.2395, 0], ["Sb", "8i", 0, 0, 0.1552], ["Sb", "16n", 0.2647, 0, 0.0794]], "relaxed_in": "r²SCAN+rVV10", "starting_structure": "a guess, made by putting other elements into another crystal's structure, with its cell estimated from like compounds, by learned potentials and a fit to DFT's volumes"}, "ground_state": {"method": "r²SCAN+rVV10", "program": "dft", "energy_above_hull_meV_per_atom": 24, "magnetic_order": "none"}, "notes_on_the_results": {"notes": ["Without the coupling, neither edge is a threefold level that lies clear of the other bands, so no split-off energy is given.", "The remaining notes are on the crystal's structure and ground state.", "In r²SCAN+rVV10, a gap as narrow as this crystal's is often half the real one, or less."]}, "run_times": {"this_property": ["r²SCAN single point, 2 runs (10 atoms): 23 s (32 k-points) and 32 s (96 k-points) on 4 vCPUs (Intel Xeon).", "r²SCAN single point with band energies (10 atoms, 63 k-points, bands at 74 k-points): 35 s on 16 vCPUs (Intel Xeon).", "r²SCAN single point with band energies, 2 runs (10 atoms, 63 k-points): 38 s (bands at 23 k-points) and 45 s (bands at 22 k-points) on 4 vCPUs (Intel Xeon).", "r²SCAN+SOC single point with band energies (10 atoms, 45 k-points, with a search for the band edges over many further k-points): 6.9 min on 16 vCPUs (Intel Xeon).", "Together these used 2.1 vCPU-hours."]}}